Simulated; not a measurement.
{"formula": "ZnGeTeO6", "space_group": "P-31c", "property": "relaxed structure and formation energy", "method": {"name": "r²SCAN", "program": "dft", "known_error": "On oxides and halides in our tests, it missed measured formation enthalpies by 0.07 eV per atom and volumes by 1% on average. Its competing phases and elements may have used any of our builds. Put on one zero, their energies agreed within 0.13 meV per atom in nine of ten, but about one magnetic run in fifty ended in another state."}, "notes": ["A learned potential took the relaxation's first steps, and DFT finished it. No distortion of lower symmetry was looked for, except any that an order of spins or orbitals brings, so the crystal may be unstable against one.", "The values with spin–orbit coupling rest on a further run, with no atom moved. All the others leave it out.", "The hull is built from a list of measured and predicted phases of these elements, in the same method. Most of those were relaxed by a learned potential and then loosely by DFT, which in a few left the potential's cell as it was.", "Our list of phases has no other structure of this formula, so none was compared.", "The gap in r²SCAN is typically 20 to 30% too narrow, by our tests."], "structure": {"cell": {"a": 4.982, "c": 9.027}, "sites": [["Zn", "2b", 0, 0, 0], ["Ge", "2c", "1/3", "2/3", 0.25], ["Te", "2d", "2/3", "1/3", 0.25], ["O", "12i", -0.0048, 0.355, 0.6347]], "relaxed_in": "r²SCAN", "before_relaxation": {"source": "a guess, made by putting other elements into a known structure and scaling its cell", "space_group": "P-31c", "cell": {"a": 5.031, "c": 9.293}, "sites": [["Zn", "2b", 0, 0, 0], ["Ge", "2c", "1/3", "2/3", 0.25], ["Te", "2d", "2/3", "1/3", 0.25], ["O", "12i", 0.0182, 0.3796, 0.6396]]}}, "values": {"formation_energy_eV_per_atom": -1.434, "energy_above_hull_meV_per_atom": 9, "cohesive_energy_eV_per_atom": 4.17, "band_gap_eV": 2.72, "gap_is_direct": false, "least_direct_gap_eV": 2.91, "density_g_per_cm3": 6.19, "volume_Å3_per_atom": 10.78, "magnetic_order": "none", "formation_energy_with_spin_orbit_eV_per_atom": -1.426, "band_gap_with_spin_orbit_eV": 2.72, "least_direct_gap_with_spin_orbit_eV": 2.92, "dimensions_of_bonding": 3, "is_polar": false, "nearest_neighbours_Å": {"Ge–O": 1.9, "Te–O": 1.93, "Zn–O": 2.16}, "neighbours": {"Zn": "6 O at 2.16 Å [ZnO₆ octahedron]", "Ge": "6 O at 1.90 Å [GeO₆ octahedron, angles 83 to 93°]", "Te": "6 O at 1.93 Å [TeO₆ octahedron, angles 82 to 94°]", "O": "1 Ge at 1.90 Å, 1 Te at 1.93 Å and 1 Zn at 2.16 Å"}, "shortest_distances_of_other_pairs_Å": {"Zn–Ge": 3.66}, "lowest_mixture_of_other_formulas": [{"formula": "ZnTeO4", "space_group": "Pbcn", "share_of_atoms": 0.667, "formation_energy_eV_per_atom": -1.255, "structure_is_by_analogy": true}, {"formula": "GeO2", "space_group": "P4_2/mnm", "share_of_atoms": 0.333, "formation_energy_eV_per_atom": -1.818, "structure_is_from": "the Materials Project"}], "energy_above_that_mixture_meV_per_atom": 9}, "notes_on_the_results": {"notes": ["Through its 6 O, Zn shares corners with 6 Ge and 6 Te. Through its 6 O, Ge shares edges with 3 Te, and corners with 6 Zn. Through its 6 O, Te shares edges with 3 Ge, and corners with 6 Zn.", "The formation energy is relative to hcp Zn, diamond Ge, trigonal Te and O₂ molecules.", "No moments survive from a start with parallel spins.", "The band gap is indirect, from a point near k = (0.67, −0.33, 0.35) to Γ. The least direct gap lies at Γ. Here k is in the reciprocal axes of the conventional cell."]}, "run_times": {"relaxation_and_ground_state": ["The learned potential PET-MAD, first guess at the structure, which DFT may not use (18 atoms): 14 s on 4 vCPUs (AMD EPYC).", "r²SCAN single point, 3 runs (18 atoms): from 5 s (48 k-points) to 14 s (256 k-points) on 4 vCPUs (AMD EPYC), summing to 30 s.", "r²SCAN relaxation (18 atoms, 75 k-points, 6 steps): 10 s on 4 vCPUs (AMD EPYC).", "r²SCAN single point with band energies, 2 runs (18 atoms, 75 k-points): 8 s (bands at 25 k-points) and 11 s (bands at 55 k-points) on 4 vCPUs (AMD EPYC).", "r²SCAN+SOC single point with band energies (18 atoms, 48 k-points, bands at 10 k-points): 6 s on 16 vCPUs (AMD EPYC).", "Together these used 6.5 vCPU-minutes."]}}